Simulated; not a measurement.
{"formula": "BaAgSb", "space_group": "P6_3/mmc", "property": "point defect", "of": {"defect": "Te on Sb's site"}, "method": {"name": "r²SCAN+rVV10 supercell at one k-point, searched from several starting structures in PBEsol, corrected for its size, and set against HSE06's band edges", "program": "VASP 6.6.1, with our DFT code for the band edges and the permittivity, and pydefect 0.10.1 for the correction", "known_error": "Twenty donors' levels were 0.15 eV from measured ones on average, but the seven deeper than 0.1 eV were 0.4 off and the worst 1.4; formation energies were 0.5 eV off for Schottky and Frenkel pairs, nearly all in halides, and a like calculation of neutral oxygen vacancies was 0.8 eV off."}, "notes": ["Charges from +1 to −1 were calculated, in a supercell of 48 atoms whose images lie 9.7 Å apart. There, at one mean-value k-point, away from Γ, VASP relaxed eleven defect structures with PBEsol, and then, with r²SCAN+rVV10, the best at each charge that the defect held. A relaxation stops, often at its first step in the second functional, once it is predicted to gain under 4 meV more in the first or 8 meV in the second, and that gain is counted. One that runs out of steps may have up to 50 meV left. The size correction (after Kumagai and Oba) uses a static permittivity of 19 to 20 by axis.", "Only the nearest neighbours are listed, so longer bonds may be left out.", "The remaining notes are on the crystal's structure and ground state.", "With spin–orbit coupling a gap in r²SCAN+rVV10 is usually too narrow, so it needn't be nearer the real one than the gap without."], "caution": "Some of these results are doubtful; see the notes after them.", "structure": {"cell": {"a": 4.843, "c": 9.202}, "sites": [["Ba", "2a", 0, 0, 0], ["Ag", "2c", "1/3", "2/3", 0.25], ["Sb", "2d", "1/3", "2/3", 0.75]], "relaxed_in": "r²SCAN+rVV10", "starting_structure": "a calculated one from the Materials Project"}, "values": {"host_band_gap_eV": 0.51, "stable_charges": [1, 0], "transition_levels": [{"charges": "+1/0", "above_valence_band_eV": 0.49, "below_conduction_band_eV": 0.01, "kind": "shallow donor"}], "formation_energy_with_fermi_level_at_valence_band_top_eV": {"+1": 1.06, "0": 1.55}, "formation_energy_with_fermi_level_in_mid_gap_eV": 1.31, "growth_for_these_energies": {"favours_the_defect": "most", "chemical_potentials_from_elements_at_0_K_eV": {"Te": -1.59, "Sb": -0.14}, "in_equilibrium_with": ["elemental Ag", "solid BaTe from the Materials Project"]}}, "ground_state": {"method": "r²SCAN+rVV10", "program": "our DFT code", "energy_above_hull_meV_per_atom": 0, "magnetic_order": "none"}, "notes_on_the_results": {"notes": ["Aligned by the mean electrostatic potential, HSE06's valence-band top lies 0.17 eV below r²SCAN+rVV10's, and its conduction-band bottom 0.16 eV above r²SCAN+rVV10's, whose gap is 0.18 eV with the supercell's settings. These values leave out spin–orbit coupling, which narrows the ground state's gap by 0.16 eV. Unless it is said below, a deep level stays put while those edges move, so its depth changes by that edge's shift.", "The level (+1/0) is shallow: no deeper state of its electron was found by a search that began in PBEsol, and a hydrogen-like model with a calculated band mass of 0.28 free-electron masses binds it by under 0.01 eV.", "At a charge of +1, it has 3 Ag at 2.86 to 2.93 Å and 6 Ba at 3.64 to 3.70 Å, where Sb had 3 Ag at 2.80 Å and 6 Ba at 3.62 Å.", "With the Fermi level at the valence-band top, the formation energy is 2.36 eV at a charge of −1. By these runs that charge is never stable, and in a larger cell the defect may not keep it.", "The remaining notes are on the crystal's structure and ground state.", "In r²SCAN+rVV10, a gap as narrow as this crystal's is often half the real one, or less."]}, "run_times": {"this_property": ["Our DFT code, r²SCAN single point, 2 runs (6 atoms): 6 s (75 k-points) and 8 s (256 k-points) on 4 vCPUs (AMD EPYC).", "Our DFT code, r²SCAN single point with band energies, 4 runs (6 atoms): from 5 s (144 k-points, bands at 4 k-points) to 11 s (196 k-points, bands at 84 k-points) on 4 vCPUs (AMD EPYC), summing to 30 s.", "Our DFT code, HSE06 single point (6 atoms, 108 k-points): 20 s on 16 vCPUs (AMD EPYC).", "Our DFT code, r²SCAN DFPT Γ-point phonons, permittivity and Born charges with their ground state (6 atoms, 196 k-points, 726-point k-mesh for the density and further k-points of its own for the field's response): 65 s on 16 vCPUs (AMD EPYC).", "pydefect, finite-size charge corrections, 14 runs: 2 to 4 s each on 4 vCPUs, summing to 33 s.", "Its runs, timed or not, include those on the perfect crystal, and any on an element, but not those behind its hull of competing phases."]}}